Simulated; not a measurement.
{"formula": "PuMo6Se8", "space_group": "R-3", "property": "magnetic ground state among collinear orders", "method": {"name": "r²SCAN", "program": "dft", "known_error": "On compounds of Ce, Yb and the actinides in our tests, it told rightly whether a magnet has a net moment or is an antiferromagnet in 29 of 41, and gave moments to 30 of 43 that have no magnetic order."}, "notes": ["The moments are spins alone, and a site's is that within a sphere whose radius is about 0.4 of its atom's shortest bond.", "The values with spin–orbit coupling rest on a further run, with no atom moved and the spins started along c. All the others leave it out. A small change in an actinide's spin doesn't show that the coupling matters little.", "A partly filled 5f shell has several states in r²SCAN, and a calculation can end in one that is up to 0.1 eV per atom above the lowest, with another gap and another ranking of the magnetic orders. In our tests, r²SCAN's volumes for metals with moments on plutonium ran from 6% too small to 10% too large.", "The moments on plutonium are the spins alone, without the orbital moment, which opposes the spin and is usually as large or larger. The real moments on plutonium, and their order, may be quite different, and in many such metals they vanish. With five 5f electrons plutonium's real moment is about 1 μB at most, and with six it is zero, so a larger spin here doesn't mean a larger real moment.", "DFT can miss strong correlation in the 5f bands of plutonium, so the real states at the Fermi level may be quite different.", "r²SCAN can give a metal moments that are too large, or that the real one lacks, and can choose the wrong order."], "caution": "Some of these results are doubtful; see the notes after them.", "values": {"magnetic_order": "antiferromagnetic", "kind_of_order_is_decided_in_this_method": false, "net_moment_μB_per_formula_unit": 0.0, "site_moments_μB": {"Pu": [4.93, -4.93]}, "with_spin_orbit": {"sizes_of_spin_moments_μB": {"Pu": 4.73}}, "without_it_on_the_same_k_points": {"sizes_of_spin_moments_μB": {"Pu": 4.93}}, "list_of_orders_from_another_structure_or_filling": [{"order": "the ground state's order (spins opposed in 1/3 of the Pu–Pu pairs at 6.79 Å)", "energy_meV_per_magnetic_atom": -70}, {"order": "spins opposed in 2/3 of the Pu–Pu pairs at 6.79 Å", "energy_meV_per_magnetic_atom": -66}, {"order": "spins opposed in all of the Pu–Pu pairs at 6.79 Å", "energy_meV_per_magnetic_atom": -29}, {"order": "parallel spins", "energy_meV_per_magnetic_atom": 0}]}, "structure": {"cell": {"a": 9.506, "c": 11.979}, "sites": [["Pu", "3a", 0, 0, 0], ["Mo", "18f", 0.0164, 0.169, 0.4075], ["Se", "6c", 0, 0, 0.2408], ["Se", "18f", 0.0042, 0.6284, 0.7496]], "relaxed_in": "r²SCAN", "starting_structure": "a calculated one from the Materials Project"}, "ground_state": {"method": "r²SCAN", "program": "dft", "energy_above_hull_meV_per_atom": 0}, "notes_on_the_results": {"notes": ["By their coarse meshes of k-points, the list's energies can be several meV off.", "The magnetic order is undecided, since the lowest states are too close to rank with confidence. One of them has a net moment of 5.0 μB per formula unit, and the values are for another. Spins are opposed in 1/3 of the Pu–Pu pairs at 6.79 Å and in 2/3 at 9.51 Å. The spins form alternating (101) layers, 6.8 Å apart. With its spins parallel, the net moment is 4.99 μB per formula unit, which counts the spin outside the spheres too.", "This is the lowest state found from six collinear starts. The list's distances and energies, per Pu, are from rougher runs with fewer k-points, on the structure to which parallel spins first relaxed. With the two compared states relaxed and with the full k-points, this state lies 4.0 meV per Pu below parallel spins.", "Parallel spins gain 69 meV per Pu on leaving the crystal's symmetry, under which the electrons share a degenerate level's orbitals equally. That comes from filling some of those orbitals rather than others, together with the distortion, and mostly from the filling if the atoms hardly move. The comparison of the orders allows for it.", "Spin–orbit coupling, which the search of orders leaves out, splits an f shell's levels by itself, so the real crystal may gain nothing by distorting.", "In its magnetic order, a distortion strains the crystal by up to 0.3% and shifts atoms by up to 0.02 Å, which is averaged out in the structure that is given.", "The list is from before parallel spins gained 69 meV per Pu, so its differences hold much of that gain, and aren't couplings of the spins."]}}